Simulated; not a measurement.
{"material": "VN on BAs(001)", "family": "semiconductors under one contact", "design": {"semiconductor": "BAs", "face": "(001)", "contact": "VN"}, "name": "VN on BAs(001)", "semiconductor": "BAs", "semiconductor_face": "(001)", "contact": "VN", "contact_structure": "rock salt", "contact_space_group": "Fm-3m", "spin": "none, so any magnetic order is left out", "terminating_element": null, "segregated_element": null, "method": "Periodic cells of alternating semiconductor and contact, each with two interfaces and its own orientation of the contact, which takes the strain. The learned potential PET-MAD chose each cell's endings and arrangement. Our DFT code then relaxed all but the semiconductor's middle in r²SCAN (PAW, 480 eV). A barrier joins r²SCAN's Fermi level to the bulk's HSE06 band edges through the electrostatic potential in that middle, with spin–orbit coupling in the valence edge. It and the interface energy are means of the cell's two interfaces. The interface energy is against the bulk semiconductor and a bulk supercell of the strained contact that is free to distort, at the chemical potentials given, which are in the middle of any range that is left free, and against the pure element for any added atoms. That supercell has the area in which the cell was searched, and is at least 8 Å thick. The interface energy with no reservoir has each cell at the potentials that favour it least, of those that the two crystals allow. A relaxation has settled once its forces are under 0.12 eV/Å and the next step promises under 0.03 eV, or once they are under 0.35 eV/Å and two steps have gained under 0.03 eV.", "check_against_measurements": {"summary": "The calculated electron barriers were compared with 84 published values, for cleanly laid metals and a few silicides on 16 semiconductors, and their difference between two semiconductors under one contact was 0.42 eV off (root mean square), or 0.38 eV without two partly finished cases. Diamond, SiC, GaN and ZnO were then set aside, as their barriers had been 0.6 to 1.2 eV off in separate checks of changing the contact, and on the other eleven it was 0.30 eV off, against 0.58 eV for predicting none, with barriers that were 0.16 eV too low on average, and nearly 0.4 eV on ZnS, ZnTe and CdTe. The difference between two contacts on one III–V crystal was worse than predicting none, and so was that between two nitrides or other such compounds on Si or Ge. On Ge, counting a later comparison, six of the seven contacts that were calculated under 0.35 eV measure 0.49 to 0.60. The ordered alloys, InAs, GaSb, AlSb, AlP, BP, BAs, BeTe, CdSe, the polar faces of CdS, compound contacts on any of these but Si and Ge, hole barriers, interface energies and the effect of changing the face are unchecked.", "properties": {"electron barrier": {"bar": "missed, with an error in a change of 0.42 eV, against a bar of 0.40 and 1.50 for predicting no change, once two partly finished cases are counted", "least_change_taken_as_resolved": "0.45 eV"}}, "failed": {"a barrier's change between two contacts on one III–V crystal": "an error in a change of 0.22 eV, against a bar of 0.40 and 0.17 for predicting no change", "a barrier's change between two nitrides or other such compounds on Si or Ge": "an error in a change of 0.36 eV, against a bar of 0.40 and 0.26 for predicting no change"}}, "notes": ["arsenic's chemical potential is against its layers as r²SCAN relaxed them, which lie much further apart than in grey arsenic", "every interface is clean and at 0 K; the search lets the outer 3 to 4 Å of each crystal mix, which for a reactive metal can take up most or all of the contact, as that may be only 11 Å thick", "the search is short and can miss the lowest arrangement, and the barriers have no image lowering or band bending", "the k-mesh is shifted to leave out the zone's centre, so states at a band's very edge aren't sampled; a negative barrier means that the Fermi level lies in the band, and its size is rough", "VASP supplied the band edges' small steps from the k-mesh to the true extrema, and the spin–orbit shift"], "caution": "Some of these results are doubtful; see the notes after them.", "electron_barrier_eV": 1.34, "hole_barrier_eV": 0.42, "hse06_band_gap_eV": 1.76, "interface_energy_J_per_m2": 1.43, "interface_energy_with_no_reservoir_J_per_m2": 1.68, "values_are": "means over the cells", "cells_without_a_result": 0, "barrier_standard_error_eV": 0.08, "barrier_standard_error_is": "from the 0.14 eV by which such a contact's cells usually scatter", "chemical_potentials_against_the_elements_eV": {"B": -0.1, "As": -0.1, "V": -1.15, "N": -1.15}, "cells": [{"contact_face": "(111)", "contact_strains_percent": [-0.9, -4.7], "area_angstrom2": 68.7, "formula": "As66B61N50V54", "electron_barrier_eV": 1.31, "hole_barrier_eV": 0.45, "interface_energy_J_per_m2": 1.3, "k_mesh": [4, 4, 1], "largest_force_eV_per_angstrom": 0.109, "relaxation_settled": true, "thickest_mixed_layer_angstrom": 0.0, "contact_atoms": 104, "contact_atoms_over_3.6_angstrom_from_the_semiconductors": 68, "structure_from_the_learned_potential": {"lattice_angstrom": [[3.384, 6.769, 0.0], [-6.769, 6.769, 0.0], [2.035, -1.783, 39.653]], "species": ["V", "V", "V", "V", "V", "V", "V", "V", "V", "V", "N", "N", "N", "N", "N", "N", "N", "N", "N", "N", "V", "V", "V", "V", "V", "V", "V", "V", "As", "As", "As", "As", "As", "As", "B", "B", "B", "B", "B", "B", "As", "As", "As", "As", "As", "As", "B", "B", "B", "B", "B", "B", "As", "As", "As", "As", "As", "As", "B", "B", "B", "B", "B", "B", "As", "As", "As", "As", "As", "As", "B", "B", "B", "B", "B", "B", "As", "As", "As", "As", "As", "As", "B", "B", "B", "B", "B", "B", "As", "As", "As", "As", "As", "As", "B", "B", "B", "B", "B", "B", "As", "As", "As", "As", "As", "As", "B", "B", "B", "B", "B", "B", "As", "As", "As", "As", "As", "As", "B", "B", "B", "B", "B", "B", "As", "As", "As", "As", "As", "As", "B", "B", "B", "B", "B", "B", "As", "As", "As", "As", "As", "As", "B", "B", "B", "B", "B", "B", "As", "As", "As", "As", "As", "As", "B", "V", "V", "V", "V", "V", "V", "N", "N", "N", "N", "N", "N", "N", "N", "N", "N", "V", "V", "V", "V", "V", "V", "V", "V", "V", "V", "N", "N", "N", "N", "N", "N", "N", "N", "N", "N", "V", "V", "V", "V", "V", "V", "V", "V", "V", "V", "N", "N", "N", "N", "N", "N", "N", "N", "N", "N", "V", "V", "V", "V", "V", "V", "V", "V", "V", "V", "N", "N", "N", "N", "N", "N", "N", "N", "N", "N"], "cartesian_positions_angstrom": [[-0.874, 8.104, -15.75], [-0.202, 5.256, -15.654], [-2.783, 5.882, -15.642], [-2.053, 3.371, -15.658], [0.487, 2.548, -15.612], [-1.533, 10.627, -15.599], [-3.437, 8.761, -15.624], [-5.631, 6.728, -15.566], [2.059, 7.348, -15.567], [-4.028, 11.455, -15.607], [1.468, 5.771, -14.556], [-4.614, 9.849, -14.533], [0.761, 8.468, -14.518], [-1.245, 6.459, -14.515], [-3.952, 7.111, -14.451], [-2.638, 11.861, -14.425], [-3.302, 4.399, -14.4], [-1.967, 9.192, -14.397], [-0.536, 3.72, -14.335], [0.09, 1.006, -14.27], [1.093, 4.232, -13.509], [-2.312, 7.595, -13.493], [0.365, 6.857, -13.425], [-0.414, 9.614, -13.389], [-5.109, 8.305, -13.405], [-4.586, 5.499, -13.398], [-1.176, 2.099, -13.304], [-1.704, 4.872, -13.31], [1.738, 6.889, -11.456], [-1.662, 10.368, -11.444], [-5.124, 9.964, -11.382], [-1.722, 6.616, -11.359], [-5.054, 6.828, -11.339], [-1.701, 3.436, -11.286], [-3.382, 10.158, -10.247], [0.018, 6.793, -10.205], [3.38, 6.76, -10.192], [-0.03, 10.188, -10.139], [-3.393, 6.761, -10.11], [0.018, 3.356, -10.11], [-3.399, 11.837, -9.003], [-3.352, 8.48, -8.986], [0.032, 5.088, -8.982], [-0.024, 8.472, -8.986], [-0.016, 1.672, -8.947], [-3.388, 5.087, -8.927], [-5.067, 8.463, -7.786], [1.701, 5.08, -7.776], [1.674, 8.457, -7.775], [-1.71, 11.845, -7.774], [-1.675, 5.086, -7.775], [-1.691, 8.468, -7.767], [1.694, 3.385, -6.585], [-1.689, 3.387, -6.584], [-5.077, 6.773, -6.584], [1.689, 6.769, -6.578], [-1.688, 6.774, -6.577], [-1.695, 10.157, -6.575], [-6.769, 6.776, -5.385], [0.002, 3.384, -5.386], [0.001, 6.769, -5.379], [-3.383, 3.39, -5.385], [-3.385, 6.767, -5.385], [-3.387, 10.153, -5.382], [0.001, 1.695, -4.187], [0.0, 5.077, -4.187], [0.002, 8.464, -4.188], [-3.384, 5.079, -4.187], [-3.385, 8.461, -4.188], [-3.384, 11.849, -4.189], [-5.077, 5.077, -2.992], [-5.077, 8.461, -2.992], [1.692, 5.077, -2.992], [-1.692, 1.692, -2.992], [-1.692, 5.077, -2.992], [-1.692, 8.461, -2.992], [-5.077, 6.769, -1.795], [-5.077, 10.154, -1.795], [1.692, 6.769, -1.795], [-1.692, 3.384, -1.795], [-1.692, 6.769, -1.795], [-1.692, 10.154, -1.795], [-3.384, 3.384, -0.598], [-3.384, 6.769, -0.598], [-3.384, 10.154, -0.598], [-6.769, 6.769, -0.598], [0.0, 3.384, -0.598], [0.0, 6.769, -0.598], [-3.384, 5.077, 0.598], [-3.384, 8.461, 0.598], [-3.384, 11.846, 0.598], [0.0, 1.692, 0.598], [0.0, 5.077, 0.598], [0.0, 8.461, 0.598], [-1.692, 1.692, 1.795], [-1.692, 5.077, 1.795], [-1.692, 8.461, 1.795], [-5.077, 5.077, 1.795], [-5.077, 8.461, 1.795], [1.692, 5.077, 1.795], [-1.692, 3.384, 2.992], [-1.692, 6.769, 2.992], [-1.692, 10.154, 2.992], [-5.077, 6.769, 2.992], [-5.077, 10.154, 2.992], [1.692, 6.769, 2.992], [-6.77, 6.767, 4.188], [-0.0, 3.383, 4.188], [-0.001, 6.767, 4.188], [-3.385, 3.384, 4.187], [-3.385, 6.768, 4.189], [-3.385, 10.152, 4.186], [-0.001, 1.691, 5.383], [0.002, 5.075, 5.384], [-0.0, 8.461, 5.381], [-3.384, 5.075, 5.387], [-3.384, 8.462, 5.383], [-3.387, 11.843, 5.382], [-5.077, 8.461, 6.577], [-1.69, 8.46, 6.577], [-1.688, 5.07, 6.582], [1.688, 8.458, 6.578], [-1.699, 11.843, 6.58], [1.693, 5.074, 6.583], [-1.686, 6.768, 7.771], [-5.078, 6.77, 7.771], [-1.694, 10.15, 7.778], [-1.693, 3.375, 7.779], [1.692, 6.77, 7.778], [1.688, 3.38, 7.778], [-3.382, 6.755, 8.953], [0.001, 0.019, 8.972], [-3.391, 10.138, 8.974], [0.002, 6.764, 8.978], [-3.389, 3.392, 8.976], [0.0, 3.369, 8.978], [-3.378, 11.859, 10.133], [0.005, 8.47, 10.163], [-3.387, 8.422, 10.154], [-0.039, 5.051, 10.164], [-3.361, 5.093, 10.178], [-0.003, 1.698, 10.214], [1.668, 5.081, 11.289], [-1.71, 8.422, 11.325], [-1.691, 11.834, 11.33], [-1.708, 1.769, 11.394], [-5.055, 8.387, 11.416], [-1.694, 5.064, 11.43], [-1.682, 10.119, 12.453], [1.653, 6.757, 12.465], [-4.842, 10.153, 12.505], [-1.601, 6.801, 12.619], [-1.717, 3.429, 12.727], [-5.132, 6.672, 12.722], [-3.282, 6.59, 13.784], [-3.201, 10.531, 14.427], [0.738, 4.434, 14.405], [0.18, 7.172, 14.467], [2.99, 6.653, 14.482], [-5.238, 8.62, 14.544], [-0.396, 10.046, 14.542], [-3.068, 6.38, 15.173], [2.421, 5.023, 15.293], [1.771, 7.777, 15.358], [-0.936, 8.422, 15.372], [-3.651, 9.017, 15.429], [-0.334, 5.67, 15.443], [-1.631, 11.113, 15.487], [0.361, 2.968, 15.494], [-2.302, 3.701, 15.551], [-5.676, 7.06, 15.614], [-1.574, 6.85, 16.482], [-0.829, 4.092, 16.581], [-2.144, 9.474, 16.565], [-3.419, 4.974, 16.563], [-0.179, 1.425, 16.613], [-2.804, 12.224, 16.628], [-4.014, 7.446, 16.614], [0.704, 8.816, 16.595], [1.358, 6.141, 16.591], [-4.751, 10.301, 16.622], [-4.595, 5.946, 17.893], [-5.257, 8.68, 17.784], [-1.204, 2.576, 17.942], [-3.192, 10.665, 17.894], [0.855, 4.604, 17.885], [-1.877, 5.261, 17.833], [2.862, 6.625, 17.924], [0.13, 7.279, 17.761], [-2.542, 7.96, 17.917], [-0.515, 9.997, 17.819], [-3.795, 9.155, 19.087], [2.446, 4.978, 19.151], [-0.359, 5.859, 19.039], [-5.701, 7.247, 19.119], [1.595, 7.752, 19.086], [-0.906, 8.44, 19.096], [0.489, 2.966, 19.131], [-2.42, 3.688, 19.15], [-1.546, 11.085, 19.119], [-2.923, 6.312, 19.104], [-4.108, 7.541, 20.226], [-4.845, 10.245, 20.372], [-0.744, 4.205, 20.274], [-2.756, 12.335, 20.303], [1.255, 6.182, 20.226], [-1.439, 6.881, 20.367], [-0.152, 1.458, 20.337], [0.573, 8.871, 20.348], [-2.132, 9.589, 20.331], [-3.511, 4.88, 20.344], [-3.348, 10.834, 21.492], [2.74, 6.576, 21.527], [0.225, 7.252, 21.573], [-5.242, 8.616, 21.487], [-1.327, 2.729, 21.481], [-0.452, 10.086, 21.502], [0.896, 4.746, 21.521], [-1.976, 5.216, 21.527], [-4.538, 6.121, 21.559], [-2.706, 8.031, 21.532], [-3.731, 9.159, 22.777], [2.388, 5.093, 22.846], [-0.372, 5.727, 22.754], [-5.785, 7.12, 22.751], [1.744, 7.856, 22.77], [-0.995, 8.477, 22.721], [0.342, 3.071, 22.663], [-2.395, 3.742, 22.856], [-1.674, 11.213, 22.728], [-3.02, 6.471, 22.811]]}, "structure_relaxed_in_r2scan": {"lattice_angstrom": [[3.384, 6.769, 0.0], [-6.769, 6.769, 0.0], [1.935, -1.818, 39.698]], "species": ["V", "V", "V", "V", "V", "V", "V", "V", "V", "V", "N", "N", "N", "N", "N", "N", "N", "N", "N", "N", "V", "V", "V", "V", "V", "V", "V", "V", "As", "As", "As", "As", "As", "As", "B", "B", "B", "B", "B", "B", "As", "As", "As", "As", "As", "As", "B", "B", "B", "B", "B", "B", "As", "As", "As", "As", "As", "As", "B", "B", "B", "B", "B", "B", "As", "As", "As", "As", "As", "As", "B", "B", "B", "B", "B", "B", "As", "As", "As", "As", "As", "As", "B", "B", "B", "B", "B", "B", "As", "As", "As", "As", "As", "As", "B", "B", "B", "B", "B", "B", "As", "As", "As", "As", "As", "As", "B", "B", "B", "B", "B", "B", "As", "As", "As", "As", "As", "As", "B", "B", "B", "B", "B", "B", "As", "As", "As", "As", "As", "As", "B", "B", "B", "B", "B", "B", "As", "As", "As", "As", "As", "As", "B", "B", "B", "B", "B", "B", "As", "As", "As", "As", "As", "As", "B", "V", "V", "V", "V", "V", "V", "N", "N", "N", "N", "N", "N", "N", "N", "N", "N", "V", "V", "V", "V", "V", "V", "V", "V", "V", "V", "N", "N", "N", "N", "N", "N", "N", "N", "N", "N", "V", "V", "V", "V", "V", "V", "V", "V", "V", "V", "N", "N", "N", "N", "N", "N", "N", "N", "N", "N", "V", "V", "V", "V", "V", "V", "V", "V", "V", "V", "N", "N", "N", "N", "N", "N", "N", "N", "N", "N"], "cartesian_positions_angstrom": [[-0.85, 8.047, -15.848], [-0.207, 5.251, -15.691], [-2.826, 5.827, -15.579], [-2.121, 3.395, -15.641], [0.521, 2.551, -15.626], [-1.514, 10.633, -15.623], [-3.559, 8.79, -15.682], [-5.604, 6.693, -15.594], [2.048, 7.346, -15.553], [-3.994, 11.477, -15.621], [1.44, 5.754, -14.558], [-4.6, 9.836, -14.513], [0.742, 8.453, -14.54], [-1.242, 6.42, -14.506], [-3.954, 7.11, -14.414], [-2.689, 11.851, -14.383], [-3.344, 4.404, -14.3], [-1.93, 9.15, -14.495], [-0.524, 3.712, -14.335], [0.112, 1.017, -14.256], [1.113, 4.196, -13.538], [-2.295, 7.603, -13.549], [0.386, 6.853, -13.44], [-0.401, 9.578, -13.369], [-5.098, 8.274, -13.402], [-4.64, 5.497, -13.43], [-1.208, 2.093, -13.362], [-1.694, 4.841, -13.323], [1.73, 6.91, -11.418], [-1.681, 10.304, -11.429], [-5.135, 10.006, -11.358], [-1.711, 6.614, -11.375], [-5.058, 6.778, -11.328], [-1.684, 3.414, -11.278], [-3.392, 10.151, -10.239], [0.023, 6.792, -10.212], [3.382, 6.765, -10.188], [-0.038, 10.176, -10.156], [-3.38, 6.751, -10.132], [0.011, 3.361, -10.104], [-3.401, 11.834, -8.994], [-3.361, 8.468, -8.984], [0.032, 5.092, -8.973], [-0.026, 8.468, -8.978], [-0.012, 1.673, -8.94], [-3.387, 5.077, -8.933], [-5.068, 8.458, -7.78], [1.7, 5.078, -7.767], [1.675, 8.452, -7.771], [-1.707, 11.841, -7.774], [-1.676, 5.083, -7.773], [-1.695, 8.463, -7.767], [1.694, 3.38, -6.579], [-1.69, 3.384, -6.58], [-5.074, 6.766, -6.579], [1.689, 6.767, -6.57], [-1.692, 6.768, -6.574], [-1.697, 10.153, -6.575], [-6.767, 6.774, -5.382], [0.001, 3.38, -5.383], [-0.003, 6.766, -5.377], [-3.385, 3.389, -5.383], [-3.384, 6.765, -5.38], [-3.386, 10.152, -5.379], [0.001, 1.692, -4.185], [-0.001, 5.073, -4.186], [0.001, 8.461, -4.188], [-3.384, 5.076, -4.184], [-3.385, 8.459, -4.186], [-3.385, 11.846, -4.187], [-5.077, 5.077, -2.992], [-5.077, 8.461, -2.992], [1.692, 5.077, -2.992], [-1.692, 1.692, -2.992], [-1.692, 5.077, -2.992], [-1.692, 8.461, -2.992], [-5.077, 6.769, -1.795], [-5.077, 10.154, -1.795], [1.692, 6.769, -1.795], [-1.692, 3.384, -1.795], [-1.692, 6.769, -1.795], [-1.692, 10.154, -1.795], [-3.384, 3.384, -0.598], [-3.384, 6.769, -0.598], [-3.384, 10.154, -0.598], [-6.769, 6.769, -0.598], [0.0, 3.384, -0.598], [0.0, 6.769, -0.598], [-3.384, 5.077, 0.598], [-3.384, 8.461, 0.598], [-3.384, 11.846, 0.598], [0.0, 1.692, 0.598], [0.0, 5.077, 0.598], [0.0, 8.461, 0.598], [-1.692, 1.692, 1.795], [-1.692, 5.077, 1.795], [-1.692, 8.461, 1.795], [-5.077, 5.077, 1.795], [-5.077, 8.461, 1.795], [1.692, 5.077, 1.795], [-1.692, 3.384, 2.992], [-1.692, 6.769, 2.992], [-1.692, 10.154, 2.992], [-5.077, 6.769, 2.992], [-5.077, 10.154, 2.992], [1.692, 6.769, 2.992], [-6.769, 6.769, 4.186], [0.0, 3.382, 4.184], [0.0, 6.766, 4.186], [-3.384, 3.384, 4.187], [-3.384, 6.77, 4.188], [-3.384, 10.155, 4.184], [-0.003, 1.693, 5.38], [-0.0, 5.073, 5.38], [0.0, 8.46, 5.379], [-3.384, 5.076, 5.384], [-3.383, 8.464, 5.38], [-3.385, 11.846, 5.38], [-5.077, 8.464, 6.57], [-1.689, 8.461, 6.575], [-1.688, 5.07, 6.58], [1.689, 8.458, 6.576], [-1.698, 11.844, 6.575], [1.694, 5.079, 6.576], [-1.685, 6.769, 7.769], [-5.081, 6.772, 7.76], [-1.698, 10.152, 7.772], [-1.695, 3.376, 7.776], [1.692, 6.772, 7.775], [1.688, 3.385, 7.769], [-3.388, 6.756, 8.942], [0.004, 0.021, 8.965], [-3.393, 10.144, 8.97], [0.006, 6.768, 8.975], [-3.394, 3.388, 8.971], [0.003, 3.378, 8.969], [-3.376, 11.863, 10.136], [0.009, 8.475, 10.166], [-3.39, 8.421, 10.147], [-0.028, 5.058, 10.16], [-3.366, 5.092, 10.166], [0.006, 1.703, 10.196], [1.682, 5.092, 11.296], [-1.712, 8.415, 11.325], [-1.687, 11.831, 11.332], [-1.687, 1.779, 11.39], [-5.054, 8.388, 11.4], [-1.697, 5.064, 11.408], [-1.721, 10.117, 12.445], [1.612, 6.784, 12.449], [-4.909, 10.152, 12.499], [-1.65, 6.782, 12.598], [-1.667, 3.438, 12.709], [-5.144, 6.671, 12.708], [-3.297, 6.588, 13.812], [-3.241, 10.502, 14.444], [0.724, 4.388, 14.459], [0.14, 7.143, 14.456], [2.918, 6.599, 14.498], [-5.276, 8.581, 14.569], [-0.426, 10.074, 14.546], [-3.081, 6.385, 15.176], [2.389, 4.994, 15.372], [1.709, 7.768, 15.351], [-0.953, 8.407, 15.361], [-3.725, 8.996, 15.468], [-0.325, 5.669, 15.45], [-1.662, 11.067, 15.495], [0.343, 2.947, 15.546], [-2.344, 3.689, 15.566], [-5.748, 7.052, 15.628], [-1.661, 6.8, 16.486], [-0.9, 4.093, 16.572], [-2.206, 9.437, 16.566], [-3.508, 4.955, 16.617], [-0.251, 1.386, 16.636], [-2.753, 12.192, 16.635], [-4.05, 7.31, 16.669], [0.677, 8.791, 16.62], [1.35, 6.204, 16.684], [-4.814, 10.241, 16.712], [-4.639, 5.908, 17.972], [-5.292, 8.627, 17.821], [-1.229, 2.582, 17.95], [-3.179, 10.655, 17.873], [0.796, 4.597, 17.927], [-1.934, 5.239, 17.84], [2.864, 6.591, 17.951], [0.083, 7.256, 17.789], [-2.606, 7.943, 17.923], [-0.565, 9.955, 17.837], [-3.841, 9.256, 19.078], [2.383, 4.863, 19.105], [-0.481, 5.846, 19.079], [-5.814, 7.24, 19.146], [1.619, 7.784, 19.066], [-1.004, 8.276, 19.11], [0.481, 2.963, 19.176], [-2.52, 3.709, 19.125], [-1.526, 11.051, 19.173], [-2.873, 6.354, 19.165], [-4.189, 7.57, 20.213], [-4.936, 10.244, 20.471], [-0.821, 4.183, 20.291], [-2.819, 12.294, 20.296], [1.222, 6.173, 20.238], [-1.509, 6.859, 20.492], [-0.208, 1.465, 20.414], [0.51, 8.84, 20.335], [-2.162, 9.553, 20.342], [-3.529, 4.911, 20.434], [-3.38, 10.776, 21.473], [2.723, 6.557, 21.555], [0.138, 7.155, 21.615], [-5.31, 8.521, 21.613], [-1.415, 2.747, 21.533], [-0.48, 10.049, 21.524], [0.716, 4.795, 21.592], [-1.946, 5.127, 21.645], [-4.742, 6.178, 21.547], [-2.828, 8.034, 21.554], [-3.815, 9.132, 22.83], [2.319, 5.029, 22.833], [-0.511, 5.673, 22.882], [-5.906, 7.096, 22.874], [1.654, 7.819, 22.798], [-1.094, 8.453, 22.773], [0.219, 3.05, 22.718], [-2.504, 3.711, 22.942], [-1.777, 11.192, 22.776], [-3.158, 6.425, 22.809]]}}, {"contact_face": "(100)", "contact_strains_percent": [4.4, 4.4], "area_angstrom2": 45.8, "formula": "As44B40N35V35", "electron_barrier_eV": 1.4, "hole_barrier_eV": 0.36, "interface_energy_J_per_m2": 1.19, "k_mesh": [4, 4, 1], "largest_force_eV_per_angstrom": 0.116, "relaxation_settled": true, "thickest_mixed_layer_angstrom": 0.0, "contact_atoms": 70, "contact_atoms_over_3.6_angstrom_from_the_semiconductors": 52, "structure_from_the_learned_potential": {"lattice_angstrom": [[6.769, 0.0, 0.0], [0.0, 6.769, 0.0], [-2.724, 2.071, 41.025]], "species": ["N", "V", "V", "N", "V", "N", "V", "N", "N", "V", "V", "V", "V", "V", "N", "V", "N", "N", "N", "N", "As", "As", "As", "As", "B", "B", "B", "B", "As", "As", "As", "As", "B", "B", "B", "B", "As", "As", "As", "As", "B", "B", "B", "B", "As", "As", "As", "As", "B", "B", "B", "B", "As", "As", "As", "As", "B", "B", "B", "B", "As", "As", "As", "As", "B", "B", "B", "B", "As", "As", "As", "As", "B", "B", "B", "B", "As", "As", "As", "As", "B", "B", "B", "B", "As", "As", "As", "As", "B", "B", "B", "B", "As", "As", "As", "As", "B", "B", "B", "B", "As", "As", "As", "As", "N", "N", "N", "V", "N", "N", "V", "V", "V", "V", "V", "N", "N", "N", "V", "V", "V", "N", "V", "N", "N", "N", "N", "N", "N", "V", "V", "V", "V", "V", "N", "N", "N", "N", "N", "V", "V", "V", "V", "V", "N", "N", "N", "N", "N", "V", "V", "V", "V", "V"], "cartesian_positions_angstrom": [[3.34, 5.102, -15.986], [2.833, 2.876, -15.935], [5.684, 4.497, -15.948], [4.841, 2.411, -15.884], [1.221, 5.703, -15.867], [1.982, 0.989, -15.898], [3.964, 0.52, -15.929], [6.022, 6.462, -15.917], [0.735, 3.661, -15.873], [6.814, 1.484, -15.739], [3.384, 5.078, -14.185], [1.915, 0.537, -13.935], [4.793, 2.848, -13.966], [1.168, 3.67, -13.932], [2.935, 3.123, -13.895], [5.615, 6.527, -13.923], [6.78, 1.658, -13.896], [3.837, 0.271, -13.905], [5.342, 4.618, -13.891], [1.419, 5.524, -13.811], [1.741, 0.54, -11.356], [5.035, 2.855, -11.362], [1.598, 3.038, -11.331], [5.177, 0.351, -11.334], [3.348, 3.292, -10.202], [3.426, 0.097, -10.201], [6.711, 3.285, -10.154], [0.058, 0.104, -10.152], [3.388, 5.079, -9.106], [0.001, 5.079, -9.081], [3.387, 1.696, -8.881], [6.77, 1.694, -8.848], [5.072, 5.091, -7.852], [1.7, 5.067, -7.854], [1.7, 1.691, -7.705], [5.072, 1.698, -7.704], [1.691, 6.737, -6.584], [5.067, 6.748, -6.579], [5.08, 3.421, -6.583], [1.707, 3.41, -6.58], [3.391, 3.407, -5.379], [3.379, 6.75, -5.381], [0.006, 3.405, -5.388], [-0.004, 6.75, -5.386], [3.385, 5.079, -4.176], [3.385, 1.694, -4.198], [0.001, 5.078, -4.179], [0.001, 1.694, -4.201], [5.077, 1.692, -2.992], [5.077, 5.077, -2.992], [1.692, 1.692, -2.992], [1.692, 5.077, -2.992], [5.077, 3.384, -1.795], [5.077, 6.769, -1.795], [1.692, 3.384, -1.795], [1.692, 6.769, -1.795], [0.0, 6.769, -0.598], [0.0, 3.384, -0.598], [3.384, 6.769, -0.598], [3.384, 3.384, -0.598], [0.0, 1.692, 0.598], [0.0, 5.077, 0.598], [3.384, 1.692, 0.598], [3.384, 5.077, 0.598], [1.692, 5.077, 1.795], [1.692, 1.692, 1.795], [5.077, 5.077, 1.795], [5.077, 1.692, 1.795], [1.692, 6.769, 2.992], [1.692, 3.384, 2.992], [5.077, 6.769, 2.992], [5.077, 3.384, 2.992], [3.384, 3.384, 4.178], [3.384, 6.767, 4.18], [0.0, 3.384, 4.196], [-0.001, 6.767, 4.197], [3.385, 5.075, 5.37], [3.383, 1.692, 5.365], [-0.001, 5.076, 5.402], [-0.001, 1.692, 5.397], [5.052, 1.695, 6.576], [1.713, 1.683, 6.576], [5.054, 5.079, 6.584], [1.713, 5.071, 6.582], [5.05, 0.009, 7.775], [1.717, 3.371, 7.774], [5.04, 3.384, 7.779], [1.725, 6.764, 7.78], [-0.0, 0.003, 8.899], [6.765, 3.373, 8.897], [3.394, 0.0, 9.049], [3.37, 3.373, 9.052], [6.766, 5.072, 10.04], [6.766, 1.689, 10.076], [3.382, 5.074, 10.277], [3.381, 1.686, 10.301], [5.176, 5.015, 11.348], [1.586, 5.127, 11.349], [1.594, 1.723, 11.397], [5.167, 1.65, 11.397], [1.346, 3.473, 12.528], [5.421, 6.667, 12.529], [5.608, 3.336, 12.552], [1.153, 0.038, 12.558], [2.949, 6.492, 15.039], [3.853, 3.646, 15.077], [1.446, 2.129, 15.075], [1.934, 3.91, 15.117], [0.022, 5.034, 15.093], [5.361, 1.24, 15.096], [4.818, 6.236, 15.134], [5.633, 3.147, 15.148], [1.177, 0.273, 15.161], [3.405, 1.683, 15.382], [0.083, 4.866, 16.951], [4.851, 5.782, 17.068], [2.008, 4.35, 17.084], [0.736, 0.256, 17.08], [1.211, 2.289, 17.115], [3.982, 3.93, 17.139], [2.857, 6.267, 17.097], [6.031, 3.071, 17.114], [5.644, 1.093, 17.112], [3.384, 1.66, 17.184], [2.66, 6.433, 19.114], [0.017, 5.046, 19.113], [4.089, 3.689, 19.122], [1.422, 2.384, 19.115], [5.392, 0.988, 19.097], [6.217, 2.931, 19.128], [3.366, 1.536, 19.179], [0.604, 0.464, 19.082], [4.639, 5.686, 19.094], [2.201, 4.513, 19.089], [0.709, 0.288, 21.085], [4.825, 5.801, 21.102], [2.029, 4.386, 21.118], [6.032, 3.095, 21.117], [3.408, 1.665, 21.122], [3.953, 3.976, 21.096], [1.185, 2.296, 21.1], [5.614, 1.138, 21.058], [2.866, 6.384, 21.145], [0.134, 4.928, 21.119], [5.421, 1.066, 23.101], [2.657, 6.436, 23.126], [-0.011, 5.157, 23.109], [4.067, 3.771, 23.102], [1.398, 2.376, 23.094], [1.884, 4.326, 23.181], [6.227, 3.169, 23.113], [3.518, 1.531, 23.079], [0.547, 0.522, 23.051], [4.617, 5.769, 23.101]]}, "structure_relaxed_in_r2scan": {"lattice_angstrom": [[6.769, 0.0, 0.0], [0.0, 6.769, 0.0], [-2.73, 2.072, 41.082]], "species": ["N", "V", "V", "N", "V", "N", "V", "N", "N", "V", "V", "V", "V", "V", "N", "V", "N", "N", "N", "N", "As", "As", "As", "As", "B", "B", "B", "B", "As", "As", "As", "As", "B", "B", "B", "B", "As", "As", "As", "As", "B", "B", "B", "B", "As", "As", "As", "As", "B", "B", "B", "B", "As", "As", "As", "As", "B", "B", "B", "B", "As", "As", "As", "As", "B", "B", "B", "B", "As", "As", "As", "As", "B", "B", "B", "B", "As", "As", "As", "As", "B", "B", "B", "B", "As", "As", "As", "As", "B", "B", "B", "B", "As", "As", "As", "As", "B", "B", "B", "B", "As", "As", "As", "As", "N", "N", "N", "V", "N", "N", "V", "V", "V", "V", "V", "N", "N", "N", "V", "V", "V", "N", "V", "N", "N", "N", "N", "N", "N", "V", "V", "V", "V", "V", "N", "N", "N", "N", "N", "V", "V", "V", "V", "V", "N", "N", "N", "N", "N", "V", "V", "V", "V", "V"], "cartesian_positions_angstrom": [[3.352, 5.108, -16.006], [2.859, 2.851, -15.976], [5.709, 4.478, -16.006], [4.862, 2.412, -15.89], [1.314, 5.701, -15.882], [1.97, 1.014, -15.944], [3.943, 0.556, -15.99], [6.045, 6.414, -15.969], [0.76, 3.706, -15.914], [6.797, 1.386, -15.831], [3.364, 5.09, -14.216], [1.9, 0.534, -13.951], [4.81, 2.876, -13.972], [1.175, 3.664, -13.954], [2.947, 3.14, -13.923], [5.594, 6.556, -13.925], [6.77, 1.64, -13.962], [3.826, 0.269, -13.93], [5.331, 4.636, -13.92], [1.416, 5.515, -13.827], [1.722, 0.508, -11.367], [5.043, 2.881, -11.371], [1.603, 3.036, -11.346], [5.159, 0.347, -11.35], [3.352, 3.297, -10.218], [3.413, 0.089, -10.218], [6.717, 3.288, -10.166], [0.046, 0.096, -10.17], [3.383, 5.077, -9.101], [-0.002, 5.077, -9.077], [3.383, 1.693, -8.903], [6.765, 1.691, -8.867], [5.07, 5.088, -7.855], [1.696, 5.066, -7.855], [1.697, 1.69, -7.719], [5.068, 1.693, -7.717], [1.691, 6.739, -6.591], [5.066, 6.746, -6.586], [5.077, 3.415, -6.591], [1.701, 3.407, -6.587], [3.388, 3.405, -5.386], [3.38, 6.748, -5.386], [0.002, 3.404, -5.393], [-0.004, 6.749, -5.392], [3.384, 5.077, -4.178], [3.384, 1.692, -4.201], [0.0, 5.077, -4.181], [-0.0, 1.692, -4.204], [5.077, 1.692, -2.992], [5.077, 5.077, -2.992], [1.692, 1.692, -2.992], [1.692, 5.077, -2.992], [5.077, 3.384, -1.795], [5.077, 6.769, -1.795], [1.692, 3.384, -1.795], [1.692, 6.769, -1.795], [0.0, 6.769, -0.598], [0.0, 3.384, -0.598], [3.384, 6.769, -0.598], [3.384, 3.384, -0.598], [0.0, 1.692, 0.598], [0.0, 5.077, 0.598], [3.384, 1.692, 0.598], [3.384, 5.077, 0.598], [1.692, 5.077, 1.795], [1.692, 1.692, 1.795], [5.077, 5.077, 1.795], [5.077, 1.692, 1.795], [1.692, 6.769, 2.992], [1.692, 3.384, 2.992], [5.077, 6.769, 2.992], [5.077, 3.384, 2.992], [3.385, 3.384, 4.18], [3.384, 6.767, 4.181], [0.0, 3.383, 4.198], [-0.0, 6.766, 4.198], [3.384, 5.074, 5.374], [3.384, 1.69, 5.369], [-0.001, 5.074, 5.405], [-0.001, 1.69, 5.401], [5.053, 1.692, 6.581], [1.714, 1.684, 6.581], [5.054, 5.075, 6.589], [1.713, 5.07, 6.588], [5.052, 0.006, 7.781], [1.715, 3.37, 7.78], [5.044, 3.38, 7.785], [1.723, 6.764, 7.786], [0.001, 0.0, 8.911], [6.766, 3.371, 8.91], [3.394, -0.002, 9.048], [3.372, 3.374, 9.049], [6.768, 5.069, 10.058], [6.768, 1.686, 10.094], [3.384, 5.071, 10.27], [3.384, 1.685, 10.293], [5.172, 5.024, 11.358], [1.594, 5.118, 11.359], [1.602, 1.711, 11.409], [5.164, 1.654, 11.409], [1.347, 3.459, 12.536], [5.426, 6.676, 12.538], [5.58, 3.346, 12.56], [1.185, 0.021, 12.561], [2.971, 6.49, 15.066], [3.84, 3.627, 15.118], [1.445, 2.106, 15.061], [1.915, 3.887, 15.117], [0.023, 5.058, 15.131], [5.35, 1.247, 15.125], [4.854, 6.254, 15.151], [5.608, 3.142, 15.139], [1.195, 0.245, 15.161], [3.385, 1.671, 15.407], [0.118, 4.808, 16.982], [4.874, 5.812, 17.099], [2.012, 4.349, 17.129], [0.769, 0.262, 17.105], [1.317, 2.265, 17.11], [3.986, 4.007, 17.202], [2.874, 6.304, 17.146], [6.068, 3.07, 17.131], [5.706, 1.14, 17.191], [3.374, 1.663, 17.208], [2.665, 6.451, 19.172], [-0.003, 5.09, 19.128], [4.076, 3.745, 19.126], [1.376, 2.407, 19.159], [5.355, 1.077, 19.111], [6.288, 2.99, 19.192], [3.154, 1.521, 19.142], [0.562, 0.442, 19.11], [4.71, 5.698, 19.135], [2.191, 4.605, 19.12], [0.684, 0.234, 21.112], [4.801, 5.835, 21.117], [2.03, 4.356, 21.151], [6.034, 3.14, 21.133], [3.378, 1.674, 21.119], [3.926, 3.983, 21.105], [1.131, 2.206, 21.177], [5.6, 1.175, 21.064], [2.847, 6.39, 21.254], [0.222, 4.95, 21.139], [5.396, 1.101, 23.116], [2.659, 6.394, 23.186], [0.008, 5.189, 23.142], [4.05, 3.804, 23.125], [1.397, 2.346, 23.134], [1.916, 4.273, 23.226], [6.252, 3.192, 23.091], [3.534, 1.465, 23.042], [0.456, 0.518, 23.086], [4.64, 5.788, 23.09]]}}, {"contact_face": "(110)", "contact_strains_percent": [1.1, -4.7], "area_angstrom2": 68.7, "formula": "As61B54N50V50", "electron_barrier_eV": 1.32, "hole_barrier_eV": 0.44, "interface_energy_J_per_m2": 1.81, "rough_electron_barriers_at_the_semiconductors_upper_and_lower_faces_from_the_field_in_its_middle_eV": [1.24, 1.4], "k_mesh": [4, 4, 1], "largest_force_eV_per_angstrom": 0.109, "relaxation_settled": true, "thickest_mixed_layer_angstrom": 0.0, "contact_atoms": 100, "contact_atoms_over_3.6_angstrom_from_the_semiconductors": 74, "structure_from_the_learned_potential": {"lattice_angstrom": [[6.769, 0.0, 0.0], [0.0, 10.154, 0.0], [-2.726, -3.797, 37.538]], "species": ["N", "N", "N", "N", "N", "N", "V", "V", "V", "V", "V", "V", "V", "V", "V", "N", "V", "N", "N", "V", "N", "N", "N", "V", "V", "N", "V", "N", "N", "V", "As", "As", "As", "As", "As", "As", "As", "B", "B", "B", "B", "B", "B", "As", "As", "As", "As", "As", "As", "B", "B", "B", "B", "B", "B", "As", "As", "As", "As", "As", "As", "B", "B", "B", "B", "B", "B", "As", "As", "As", "As", "As", "As", "B", "B", "B", "B", "B", "B", "As", "As", "As", "As", "As", "As", "B", "B", "B", "B", "B", "B", "As", "As", "As", "As", "As", "As", "B", "B", "B", "B", "B", "B", "As", "As", "As", "As", "As", "As", "B", "B", "B", "B", "B", "B", "As", "As", "As", "As", "As", "As", "B", "B", "B", "B", "B", "B", "As", "As", "As", "As", "As", "As", "B", "B", "B", "B", "B", "B", "As", "As", "As", "As", "As", "As", "N", "N", "V", "N", "N", "V", "N", "V", "V", "V", "V", "V", "N", "V", "V", "N", "N", "N", "N", "N", "V", "V", "V", "V", "V", "N", "N", "N", "N", "N", "V", "N", "V", "V", "N", "N", "N", "N", "N", "N", "V", "V", "V", "V", "V", "V", "N", "N", "N", "N", "N", "N", "V", "V", "V", "V", "V", "V", "N", "N", "N", "N", "N", "N", "V", "V", "V", "V", "V", "V"], "cartesian_positions_angstrom": [[5.4, 5.321, -16.517], [5.356, 0.264, -16.532], [3.116, 7.019, -16.435], [0.898, 8.684, -16.53], [3.144, 1.928, -16.528], [0.901, 3.66, -16.406], [6.554, 2.02, -16.505], [4.228, 3.734, -16.411], [2.138, 0.176, -16.414], [4.2, 8.756, -16.265], [6.606, 6.954, -16.29], [2.084, 5.272, -16.268], [6.456, 9.494, -15.266], [6.349, 4.552, -15.095], [2.093, 2.648, -15.125], [0.864, 1.086, -15.161], [2.093, 7.708, -15.051], [5.385, 2.752, -15.104], [5.486, 7.907, -14.935], [4.19, 0.979, -14.98], [0.861, 6.122, -14.847], [3.086, 4.386, -14.829], [3.049, 9.474, -14.799], [4.288, 3.384, -13.758], [1.893, 0.426, -13.748], [3.185, 6.896, -13.628], [4.911, 6.73, -13.636], [3.056, 1.854, -13.579], [5.435, 5.042, -13.558], [2.009, 5.454, -13.534], [5.996, 0.59, -13.15], [1.651, 3.785, -11.561], [4.992, 3.255, -11.397], [1.731, 9.638, -11.378], [1.663, 6.966, -11.321], [5.104, 7.212, -11.23], [5.146, 9.682, -11.178], [6.743, 3.461, -10.355], [3.31, 3.432, -10.28], [3.36, 10.057, -10.163], [3.37, 6.843, -10.121], [0.095, 10.029, -10.109], [0.016, 6.84, -10.084], [0.033, 1.709, -9.102], [3.334, 1.701, -9.082], [6.739, 5.081, -9.018], [3.382, 5.087, -9.014], [3.386, 8.458, -8.844], [0.046, 8.449, -8.808], [5.073, 1.703, -7.887], [1.68, 1.692, -7.826], [1.68, 5.082, -7.812], [5.064, 5.077, -7.796], [5.089, 8.461, -7.69], [1.715, 8.459, -7.656], [5.074, 3.375, -6.625], [1.691, 3.382, -6.617], [5.077, 0.041, -6.589], [1.692, 0.034, -6.56], [5.078, 6.747, -6.553], [1.698, 6.741, -6.545], [3.389, 0.028, -5.38], [3.384, 3.378, -5.41], [3.388, 6.75, -5.361], [-0.005, 0.026, -5.38], [-0.003, 3.379, -5.41], [0.0, 6.754, -5.365], [3.386, 1.704, -4.186], [3.388, 5.063, -4.186], [3.387, 8.467, -4.194], [-0.001, 1.703, -4.187], [-0.001, 5.066, -4.188], [-0.002, 8.467, -4.193], [5.077, 8.461, -2.992], [5.077, 1.692, -2.992], [5.077, 5.077, -2.992], [1.692, 8.461, -2.992], [1.692, 1.692, -2.992], [1.692, 5.077, -2.992], [5.077, 0.0, -1.795], [5.077, 3.384, -1.795], [5.077, 6.769, -1.795], [1.692, 0.0, -1.795], [1.692, 3.384, -1.795], [1.692, 6.769, -1.795], [0.0, 6.769, -0.598], [0.0, 0.0, -0.598], [0.0, 3.384, -0.598], [3.384, 6.769, -0.598], [3.384, 0.0, -0.598], [3.384, 3.384, -0.598], [0.0, 8.461, 0.598], [0.0, 1.692, 0.598], [0.0, 5.077, 0.598], [3.384, 8.461, 0.598], [3.384, 1.692, 0.598], [3.384, 5.077, 0.598], [1.692, 5.077, 1.795], [1.692, 8.461, 1.795], [1.692, 1.692, 1.795], [5.077, 5.077, 1.795], [5.077, 8.461, 1.795], [5.077, 1.692, 1.795], [1.692, 6.769, 2.992], [1.692, 0.0, 2.992], [1.692, 3.384, 2.992], [5.077, 6.769, 2.992], [5.077, 0.0, 2.992], [5.077, 3.384, 2.992], [3.398, 3.38, 4.19], [3.399, 6.768, 4.188], [3.398, -0.001, 4.188], [-0.015, 3.383, 4.184], [-0.015, 6.772, 4.19], [-0.014, -0.006, 4.187], [3.406, 5.075, 5.384], [3.421, 8.462, 5.383], [3.396, 1.688, 5.39], [-0.03, 5.077, 5.375], [-0.009, 8.463, 5.398], [-0.035, 1.687, 5.371], [1.68, 5.07, 6.506], [1.662, 1.689, 6.509], [1.721, 8.462, 6.525], [5.076, 1.689, 6.641], [5.077, 5.07, 6.644], [5.083, 8.465, 6.657], [1.628, 3.381, 7.66], [1.735, 6.755, 7.67], [1.714, 0.008, 7.688], [5.039, 3.374, 7.87], [5.106, 6.765, 7.876], [5.087, 0.012, 7.896], [3.229, 3.334, 8.915], [0.13, 6.768, 8.965], [0.102, 0.018, 8.983], [3.347, 6.74, 8.996], [0.022, 3.389, 9.008], [3.318, 0.05, 9.008], [3.058, 8.479, 10.092], [3.002, 4.973, 10.11], [0.57, 8.448, 10.101], [0.371, 1.679, 10.133], [0.35, 5.125, 10.15], [2.93, 1.753, 10.25], [0.272, 8.169, 11.941], [4.974, 4.986, 12.198], [3.822, 3.585, 12.243], [4.925, 10.026, 12.203], [2.663, 6.702, 12.292], [1.628, 4.968, 12.325], [0.492, 3.223, 12.369], [6.115, 1.519, 12.414], [6.06, 6.478, 12.444], [3.783, 8.4, 12.452], [6.17, 9.137, 13.403], [1.443, 7.543, 13.488], [4.804, 2.344, 13.505], [3.771, 5.81, 13.574], [6.008, 4.012, 13.624], [2.633, 9.196, 13.608], [0.443, 0.687, 13.654], [4.962, 7.498, 13.711], [0.441, 5.754, 13.772], [2.681, 4.075, 13.748], [3.906, 0.546, 13.746], [1.351, 2.417, 13.863], [1.657, 10.022, 15.05], [5.991, 1.608, 15.102], [3.949, 3.211, 15.132], [2.651, 6.689, 15.143], [0.415, 8.379, 15.063], [2.694, 1.578, 15.084], [4.923, 10.025, 15.167], [4.929, 4.979, 15.156], [3.757, 8.401, 15.187], [0.394, 3.277, 15.233], [6.158, 6.682, 15.256], [1.6, 5.048, 15.328], [4.898, 7.437, 16.641], [4.91, 2.359, 16.705], [2.642, 9.152, 16.66], [0.409, 5.72, 16.726], [2.7, 3.992, 16.621], [0.392, 0.671, 16.542], [5.87, 4.077, 16.666], [6.058, 9.069, 16.584], [3.714, 5.724, 16.622], [1.565, 2.262, 16.69], [3.624, 0.76, 16.631], [1.392, 7.483, 16.588], [2.658, 6.689, 18.054], [2.682, 1.591, 18.228], [0.397, 8.399, 18.129], [4.926, 4.991, 18.127], [0.435, 3.248, 18.09], [4.93, 10.051, 18.014], [3.798, 3.313, 18.202], [3.922, 8.351, 18.176], [1.694, 4.896, 18.163], [6.204, 1.522, 18.133], [1.556, 10.118, 18.07], [6.115, 6.698, 18.143], [0.433, 5.687, 19.583], [0.371, 0.659, 19.62], [4.926, 7.382, 19.621], [2.649, 4.024, 19.727], [4.96, 2.315, 19.63], [2.634, 9.158, 19.568], [1.389, 2.403, 19.697], [1.476, 7.386, 19.505], [5.988, 3.977, 19.565], [3.865, 0.581, 19.598], [5.874, 9.158, 19.555], [3.683, 5.693, 19.482]]}, "structure_relaxed_in_r2scan": {"lattice_angstrom": [[6.769, 0.0, 0.0], [0.0, 10.154, 0.0], [-2.717, -3.921, 37.622]], "species": ["N", "N", "N", "N", "N", "N", "V", "V", "V", "V", "V", "V", "V", "V", "V", "N", "V", "N", "N", "V", "N", "N", "N", "V", "V", "N", "V", "N", "N", "V", "As", "As", "As", "As", "As", "As", "As", "B", "B", "B", "B", "B", "B", "As", "As", "As", "As", "As", "As", "B", "B", "B", "B", "B", "B", "As", "As", "As", "As", "As", "As", "B", "B", "B", "B", "B", "B", "As", "As", "As", "As", "As", "As", "B", "B", "B", "B", "B", "B", "As", "As", "As", "As", "As", "As", "B", "B", "B", "B", "B", "B", "As", "As", "As", "As", "As", "As", "B", "B", "B", "B", "B", "B", "As", "As", "As", "As", "As", "As", "B", "B", "B", "B", "B", "B", "As", "As", "As", "As", "As", "As", "B", "B", "B", "B", "B", "B", "As", "As", "As", "As", "As", "As", "B", "B", "B", "B", "B", "B", "As", "As", "As", "As", "As", "As", "N", "N", "V", "N", "N", "V", "N", "V", "V", "V", "V", "V", "N", "V", "V", "N", "N", "N", "N", "N", "V", "V", "V", "V", "V", "N", "N", "N", "N", "N", "V", "N", "V", "V", "N", "N", "N", "N", "N", "N", "V", "V", "V", "V", "V", "V", "N", "N", "N", "N", "N", "N", "V", "V", "V", "V", "V", "V", "N", "N", "N", "N", "N", "N", "V", "V", "V", "V", "V", "V"], "cartesian_positions_angstrom": [[5.44, 5.453, -16.511], [5.399, 0.374, -16.615], [3.175, 7.148, -16.448], [0.908, 8.797, -16.51], [3.158, 2.085, -16.622], [0.924, 3.769, -16.463], [6.608, 2.059, -16.6], [4.367, 3.828, -16.616], [2.178, 0.312, -16.43], [4.322, 8.856, -16.259], [6.64, 6.999, -16.293], [2.074, 5.451, -16.371], [6.496, 9.628, -15.316], [6.381, 4.607, -15.119], [2.12, 2.757, -15.2], [0.889, 1.181, -15.157], [2.15, 7.772, -15.064], [5.398, 2.837, -15.183], [5.542, 8.006, -14.923], [4.191, 1.108, -15.119], [0.882, 6.19, -14.833], [3.079, 4.475, -14.876], [3.062, 9.564, -14.835], [4.299, 3.459, -13.836], [1.953, 0.568, -13.751], [3.23, 6.919, -13.724], [4.965, 6.799, -13.658], [3.112, 1.982, -13.602], [5.476, 5.088, -13.601], [2.005, 5.509, -13.552], [6.005, 0.687, -13.173], [1.634, 3.708, -11.574], [4.964, 3.278, -11.423], [1.748, 9.689, -11.393], [1.685, 7.01, -11.336], [5.112, 7.186, -11.246], [5.144, 9.724, -11.209], [6.728, 3.455, -10.359], [3.285, 3.399, -10.29], [3.37, 10.066, -10.164], [3.368, 6.843, -10.141], [0.091, 10.041, -10.135], [0.033, 6.851, -10.106], [0.024, 1.704, -9.105], [3.332, 1.688, -9.069], [6.742, 5.095, -9.035], [3.376, 5.088, -9.035], [3.393, 8.458, -8.864], [0.05, 8.459, -8.834], [5.072, 1.71, -7.888], [1.676, 1.689, -7.827], [1.68, 5.091, -7.827], [5.063, 5.082, -7.812], [5.093, 8.468, -7.706], [1.717, 8.465, -7.673], [5.075, 3.382, -6.633], [1.693, 3.39, -6.631], [5.078, 0.046, -6.6], [1.687, 0.035, -6.564], [5.08, 6.756, -6.568], [1.699, 6.748, -6.556], [3.39, 0.027, -5.389], [3.384, 3.384, -5.415], [3.391, 6.756, -5.37], [-0.009, 0.024, -5.384], [0.002, 3.384, -5.419], [0.001, 6.759, -5.371], [3.385, 1.705, -4.192], [3.388, 5.069, -4.19], [3.386, 8.472, -4.196], [-0.001, 1.707, -4.192], [-0.001, 5.068, -4.193], [-0.003, 8.473, -4.193], [5.077, 8.461, -2.992], [5.077, 1.692, -2.992], [5.077, 5.077, -2.992], [1.692, 8.461, -2.992], [1.692, 1.692, -2.992], [1.692, 5.077, -2.992], [5.077, 0.0, -1.795], [5.077, 3.384, -1.795], [5.077, 6.769, -1.795], [1.692, 0.0, -1.795], [1.692, 3.384, -1.795], [1.692, 6.769, -1.795], [0.0, 6.769, -0.598], [0.0, 0.0, -0.598], [0.0, 3.384, -0.598], [3.384, 6.769, -0.598], [3.384, 0.0, -0.598], [3.384, 3.384, -0.598], [0.0, 8.461, 0.598], [0.0, 1.692, 0.598], [0.0, 5.077, 0.598], [3.384, 8.461, 0.598], [3.384, 1.692, 0.598], [3.384, 5.077, 0.598], [1.692, 5.077, 1.795], [1.692, 8.461, 1.795], [1.692, 1.692, 1.795], [5.077, 5.077, 1.795], [5.077, 8.461, 1.795], [5.077, 1.692, 1.795], [1.692, 6.769, 2.992], [1.692, 0.0, 2.992], [1.692, 3.384, 2.992], [5.077, 6.769, 2.992], [5.077, 0.0, 2.992], [5.077, 3.384, 2.992], [3.398, 3.385, 4.193], [3.399, 6.772, 4.192], [3.4, 0.0, 4.193], [-0.014, 3.388, 4.185], [-0.014, 6.771, 4.192], [-0.016, -0.007, 4.191], [3.406, 5.078, 5.39], [3.422, 8.464, 5.391], [3.399, 1.692, 5.395], [-0.028, 5.078, 5.382], [-0.005, 8.46, 5.403], [-0.032, 1.69, 5.372], [1.681, 5.077, 6.516], [1.663, 1.691, 6.515], [1.724, 8.464, 6.538], [5.084, 1.689, 6.645], [5.08, 5.076, 6.651], [5.086, 8.465, 6.662], [1.636, 3.382, 7.672], [1.732, 6.76, 7.691], [1.72, 0.013, 7.705], [5.044, 3.379, 7.872], [5.106, 6.765, 7.89], [5.09, 0.01, 7.893], [3.234, 3.332, 8.931], [0.135, 6.786, 8.996], [0.104, 0.023, 8.999], [3.334, 6.734, 9.012], [0.038, 3.398, 9.014], [3.326, 0.055, 9.016], [3.097, 8.476, 10.1], [2.986, 4.964, 10.147], [0.576, 8.463, 10.147], [0.357, 1.691, 10.153], [0.367, 5.131, 10.185], [2.977, 1.757, 10.273], [0.247, 8.157, 11.976], [4.981, 4.971, 12.309], [3.86, 3.556, 12.373], [4.908, 10.054, 12.242], [2.665, 6.685, 12.378], [1.625, 4.982, 12.468], [0.504, 3.246, 12.498], [6.075, 1.476, 12.45], [6.046, 6.474, 12.497], [3.806, 8.409, 12.482], [6.236, 9.167, 13.486], [1.424, 7.623, 13.535], [4.828, 2.32, 13.598], [3.778, 5.846, 13.65], [6.002, 4.035, 13.78], [2.614, 9.203, 13.578], [0.484, 0.687, 13.652], [4.962, 7.532, 13.752], [0.436, 5.788, 13.842], [2.713, 4.07, 13.811], [3.88, 0.536, 13.812], [1.389, 2.39, 13.927], [1.653, 9.941, 15.034], [6.052, 1.596, 15.14], [3.984, 3.256, 15.213], [2.676, 6.729, 15.167], [0.425, 8.393, 15.12], [2.698, 1.546, 15.193], [4.977, 10.015, 15.192], [4.954, 5.038, 15.219], [3.749, 8.438, 15.2], [0.44, 3.27, 15.31], [6.179, 6.728, 15.395], [1.68, 5.029, 15.341], [4.899, 7.465, 16.707], [4.948, 2.36, 16.738], [2.667, 9.18, 16.682], [0.467, 5.699, 16.777], [2.716, 3.977, 16.676], [0.421, 0.654, 16.528], [5.95, 4.057, 16.676], [6.126, 9.042, 16.681], [3.72, 5.726, 16.639], [1.557, 2.247, 16.795], [3.72, 0.774, 16.686], [1.446, 7.457, 16.622], [2.678, 6.658, 18.12], [2.734, 1.594, 18.281], [0.442, 8.399, 18.163], [4.991, 4.932, 18.135], [0.464, 3.214, 18.223], [4.954, 10.054, 18.079], [3.753, 3.342, 18.251], [3.955, 8.35, 18.241], [1.743, 4.833, 18.268], [6.258, 1.463, 18.112], [1.568, 10.185, 18.059], [6.156, 6.661, 18.213], [0.479, 5.66, 19.662], [0.399, 0.681, 19.652], [4.964, 7.306, 19.649], [2.712, 3.991, 19.849], [4.998, 2.352, 19.648], [2.694, 9.182, 19.578], [1.484, 2.419, 19.81], [1.434, 7.404, 19.521], [5.995, 3.993, 19.729], [3.949, 0.728, 19.688], [5.868, 9.114, 19.59], [3.736, 5.611, 19.467]]}}], "notes_on_the_results": {"notes": ["in cells 1, 2 and 3 the two interfaces together are rich in the semiconductor's anions, as the search could choose among a face's endings and add atoms; a real contact with fewer to draw on could have another barrier", "at this strain the contact's ideal crystal is unstable, and distorts in the cell as it does in the bulk; the interface energy is rough, since a thin film needn't distort just as that bulk does, and each 0.03 eV an atom between them is worth about 0.4 J/m², or 25% of the interface energy", "the search could add or remove atoms at the chemical potentials given, as if from a reservoir, and the interface energy includes what that gained; had the two crystals been their only source, with pure elements left over, the same cells would give 1.68 J/m², or less if those elements reacted in turn"]}, "run_times": ["structure search with the learned potential PET-MAD, 3 runs (154 to 231 atoms): 478 to 1,342 s each on 16 vCPUs (AMD EPYC, Intel Xeon).", "r²SCAN relaxation in our DFT code, 3 runs (154 to 231 atoms): 240 to 1,071 s each on 16 vCPUs (AMD EPYC, Intel Xeon).", "r²SCAN single point in our DFT code (231 atoms): 804 s on 60 vCPUs (AMD EPYC).", "r²SCAN single point in our DFT code, 2 runs (154 to 215 atoms): 194 to 402 s each on 16 vCPUs (Intel Xeon).", "r²SCAN single points of the bulk references in our DFT code (2 atoms): 15 s on 16 vCPUs (Intel Xeon).", "relaxation of the strained bulk contact with the learned potential PET-MAD, 3 runs (2 atoms): 14 to 17 s each on 4 vCPUs (AMD EPYC).", "relaxations of a shaken bulk supercell with the learned potential PET-MAD, 3 runs (40 to 80 atoms): 58 to 147 s each on 16 vCPUs (AMD EPYC).", "r²SCAN relaxation of a bulk supercell of the contact in our DFT code, 3 runs (40 to 80 atoms): 79 to 645 s each on 16 vCPUs (Intel Xeon).", "r²SCAN single point of a bulk supercell of the contact in our DFT code, 6 runs (40 to 80 atoms): 24 to 181 s each on 16 vCPUs (Intel Xeon)."]}